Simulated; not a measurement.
{"formula": "YPdPt", "space_group": "Cmcm", "property": "relaxed structure and formation energy", "method": {"name": "r²SCAN", "program": "our DFT code", "known_error": "On alloys and other crystals with few anions or none in our tests, it missed measured formation enthalpies by 0.05 eV per atom and volumes by 1.5% on average. Its competing phases and elements may have used any of our builds. Put on one zero, their energies agreed within 0.13 meV per atom in nine of ten, but about one magnetic run in fifty ended in another state."}, "notes": ["A learned potential took the relaxation's first steps, and DFT finished it. No distortion of lower symmetry was looked for, except any that an order of spins or orbitals brings, so the crystal may be unstable against one.", "The values with spin–orbit coupling rest on a further run, with no atom moved. All the others leave it out. In our tests on six compounds, our DFT code and VASP differed by 0.01 eV per atom on average in the coupling's effect on the formation energy.", "The hull is built from a list of measured and predicted phases of these elements, in the same method. Most of those were relaxed by a learned potential and then loosely by DFT, which in a few left the potential's cell as it was.", "In our tests the cohesive energies of 22 transition metals missed by 0.4 eV per atom on average, and a compound carries its elements' errors in proportion.", "The states at the Fermi level are averaged over about 0.1 eV.", "The formation energy is relative to hcp Y (ferromagnetic in r²SCAN, unlike the real metal; the moments lower that metal by about 40 meV per Y atom), fcc Pd (ferromagnetic in r²SCAN, unlike the real metal; the moments lower that metal by about 10 meV per Pd atom) and fcc Pt.", "Our list of phases has no other structure of this formula, so none was compared."], "values": {"formation_energy_eV_per_atom": -1.058, "energy_above_hull_meV_per_atom": 41, "cohesive_energy_eV_per_atom": 5.69, "band_gap_eV": 0.0, "states_at_fermi_level_per_eV_per_atom": 0.29, "unenhanced_sommerfeld_coefficient_mJ_per_K2_per_mol_of_atoms": 0.68, "density_g_per_cm3": 11.41, "volume_Å3_per_atom": 18.94, "magnetic_order": "none", "formation_energy_with_spin_orbit_eV_per_atom": -1.037, "band_gap_with_spin_orbit_eV": 0.0, "states_at_fermi_level_with_spin_orbit_per_eV_per_atom": 0.3, "dimensions_of_bonding": 3, "is_polar": false, "nearest_neighbours_Å": {"Y–Pd": 2.74, "Pd–Pt": 2.79}, "neighbours": {"Y": "5 Pd (1 at 2.74, 2 at 2.87 and 2 at 2.93 Å) and 6 Pt at 3.15 Å", "Pd": "5 Y (1 at 2.74, 2 at 2.87 and 2 at 2.93 Å) and 4 Pt at 2.79 Å", "Pt": "4 Pd at 2.79 Å, 2 Pt at 2.82 Å and 6 Y at 3.15 Å"}, "shortest_distances_of_other_pairs_Å": {"Pd–Pd": 3.43, "Y–Y": 3.73}, "lowest_mixture_of_other_formulas": [{"formula": "YPd3", "space_group": "Pm-3m", "share_of_atoms": 0.444, "formation_energy_eV_per_atom": -0.883, "structure_is_from": "the Materials Project"}, {"formula": "Y3Pt4", "space_group": "R-3", "share_of_atoms": 0.389, "formation_energy_eV_per_atom": -1.296, "structure_is_by_analogy": true}, {"formula": "YPt2", "space_group": "Cmcm", "share_of_atoms": 0.167, "formation_energy_eV_per_atom": -1.216, "structure_is_from": "our own calculations"}], "energy_above_that_mixture_meV_per_atom": 41}, "structure": {"cell": {"a": 4.404, "b": 9.155, "c": 5.637}, "sites": [["Y", "4c", 0, 0.3076, 0.25], ["Pd", "4c", 0, 0.6069, 0.25], ["Pt", "4a", 0, 0, 0]], "relaxed_in": "r²SCAN", "before_relaxation": {"source": "a calculated one from the Alexandria database", "space_group": "Cmcm", "cell": {"a": 4.43, "b": 9.237, "c": 5.679}, "sites": [["Y", "4c", 0, 0.3081, 0.25], ["Pd", "4c", 0, 0.6078, 0.25], ["Pt", "4a", 0, 0, 0]]}}, "notes_on_the_results": {"notes": ["The YPt₂ in the mixture lies 45 meV per atom below a measured form, which is in space group Fd-3m (COD 2310882).", "No lower state came from starting with parallel spins.", "Its electrons could fill whole bands, but these overlap the next by at least 1.96 eV."]}, "run_times": {"relaxation_and_ground_state": ["The learned potential PET-MAD, first guess at the structure, which DFT may not use (6 atoms): 9 s on 4 vCPUs (AMD EPYC).", "Our DFT code, r²SCAN single point, 5 runs (6 atoms): from 8 s (96 k-points, spin-polarised) to 12 s (300 k-points, spin-polarised, light settings) on 4 vCPUs (AMD EPYC), summing to 52 s.", "Our DFT code, r²SCAN relaxation (6 atoms, 320 k-points, 7 steps): 16 s on 4 vCPUs (AMD EPYC).", "Our DFT code, r²SCAN relaxation (6 atoms, 756 k-points, 4 steps): 12 s on 16 vCPUs (AMD EPYC).", "Our DFT code, r²SCAN single point with band energies (6 atoms, 480 k-points, bands at 330 k-points): 8 s on 16 vCPUs (AMD EPYC).", "Our DFT code, r²SCAN single point with density of states (6 atoms, 245 k-points, 1,960-point k-mesh for the density of states): 16 s on 4 vCPUs (AMD EPYC).", "Our DFT code, r²SCAN+SOC single point with density of states (6 atoms, 245 k-points, 1,960-point k-mesh for the density of states): 24 s on 16 vCPUs (AMD EPYC).", "Together these used 18 vCPU-minutes."]}}